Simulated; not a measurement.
{"formula": "La6BiAs3P2", "space_group": "C2/m", "property": "plasma frequency and Fermi velocity", "method": {"name": "r²SCAN+rVV10", "program": "The DFT code and BoltzTraP2 26.3.1", "known_error": "In our tests on 28 metals, its plasma frequencies missed the measured ones by 13% in the median and were mostly too high, most of all in the magnets Fe and FeSn, at 1.7 and 2.6 times the measured."}, "notes": ["BoltzTraP2 interpolated the bands from 4057 irreducible k-points. The sums over the Fermi surface are at 300 K, without spin–orbit coupling. The plasma frequency is Drude's, unscreened. All electrons are taken to have one mean free path λ, which isn't calculated. Correlations that make electrons heavier are left out."], "caution": "Some of these results are doubtful; see the notes after them.", "structure": {"cell": {"a": 19.126, "b": 4.384, "c": 8.804, "beta": 103.16}, "sites": [["La", "4i", 0.1689, 0, 0.5803], ["La", "4i", 0.1726, 0, 0.0913], ["La", "4i", 0.4976, 0, 0.7347], ["Bi", "2a", 0, 0, 0], ["As", "2c", 0, 0, 0.5], ["As", "4i", 0.3347, 0, 0.1688], ["P", "4i", 0.3318, 0, 0.6639]], "relaxed_in": "r²SCAN+rVV10", "starting_structure": "a calculated one from the Alexandria database"}, "values": {"plasma_frequency_eV": 0.81, "rms_fermi_velocity_1e5_m_per_s": 3.79, "resistivity_times_mean_free_path_1e-16_ohm_m2": 299, "lowest_plasma_frequency_eV": 0.74, "highest_plasma_frequency_eV": 0.89, "resistivity_times_mean_free_path_along_best_axis_1e-16_ohm_m2": 237, "resistivity_times_mean_free_path_along_worst_axis_1e-16_ohm_m2": 374}, "ground_state": {"method": "r²SCAN+rVV10", "program": "dft", "energy_above_hull_meV_per_atom": 34, "magnetic_order": "none"}, "notes_on_the_results": {"notes": ["The plasma frequency is 0.89 eV along b, 0.78 at 19° from c and 0.74 at 19° from the normal to the bc plane, with a root mean square of 0.81. On their own k-mesh, these sums have 0.052 states per eV and atom at the Fermi level.", "The resistivity times λ is 237 × 10⁻¹⁶ Ω m² along b, 319 at 8° from c and 374 at 8° from the normal to the bc plane, with a harmonic mean of 299.", "In this method it has few carriers, whose number rests on a slight overlap of the bands, so these figures are only rough.", "The remaining notes are on the crystal's structure and ground state.", "Spin–orbit coupling takes the ground state's density of states at the Fermi level from 0.05 to 0.08 per eV per atom."]}, "run_times": {"this_property": ["r²SCAN+rVV10 single point with band energies, 11 runs (12 atoms, 144 k-points): from 18 s (bands at 69 k-points) to 85 s (bands at 1,352 k-points) on 16 vCPUs (AMD EPYC), summing to 9.2 min.", "BoltzTraP2, band interpolation and Boltzmann transport, 4 runs (12 atoms, 5 bands): from 2 s (69 irreducible k-points) to 8 s (1,171 irreducible k-points) on 4 vCPUs (AMD EPYC), summing to 16 s.", "BoltzTraP2, band interpolation and Boltzmann transport (12 atoms, 5 bands, 4,057 irreducible k-points): 44 s on 32 vCPUs (AMD EPYC).", "Together these used 2.9 vCPU-hours."]}}